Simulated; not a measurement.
{"property": "binding of a point defect to a dislocation", "host": "InP", "host_structure": "zinc-blende", "dislocation": "perfect 60° dislocation", "burgers_vector": "1/2⟨110⟩, 4.18 Å long", "line": "⟨110⟩", "glide_plane": "{111}", "core": "P core", "form": "glide set, with a 5/7 ring and a single period (rings as seen along the line)", "defect": "Se in place of P", "series": ["Substitutes for P, and its vacancy, at the perfect 60° dislocation (P core) in InP, by defect", "Se in place of P at the dislocations of InP, by dislocation"], "definition": "The defect's energy in the perfect crystal less that at its best place found at the core, each over the same cell without it, so that a positive value means attraction. The defect is defined by the atoms added and removed, and may take any shape. The main value has the Fermi level 63% of the way up each method's own gap, which is about as near to the middle as the clean cores stay neutral in HSE06, and on each side the charge that HSE06 makes stable there, among those found. The cores' own bands keep their filling.", "cell": "A periodic cell of 576 atoms, 16.7 Å long along the line, has two straight dislocations of opposite sign. Each lies 20 Å from the nearest other, and the cell was strained to cancel its mean stress, except along the line. They were begun undissociated, and the cell is too small for widely split partials. The two cores are chemically unlike, and can carry opposite charges, which shifts each one's electrostatic potential. One dislocation takes the defect.", "method": "Plane-wave PAW DFT in our DFT code, at 0 K, with no vibrations or spin–orbit coupling. Every run has a cutoff of 330 eV (the middle of its fade, and below the program's default for many elements) and Gaussian smearing of 0.01 eV. r²SCAN relaxed the structures, at its own lattice. The values in HSE06 and a dielectric-dependent r²SCAN hybrid (10.3% exact exchange, which is 1/ε∞ in r²SCAN) are single points on those. Each supercell's energy follows our DFT code's search for lower electronic states, magnetic ones included. The reference is a perfect supercell of 576 atoms with the same length along the line. Forces are under 0.02 eV/Å, at the k-point (¼, ¼, ¼). Charged cells have Kumagai and Oba's correction, with r²SCAN's static permittivity (a mean of 12.7), and the two cells are aligned by the potential at the atoms farthest from the cores. A charge counts only where our own test finds its carriers bound to the defect, and not spread through the cell or along a core. A carrier that only a hybrid's own relaxation would trap is missed.", "search": "At the core the learned potential PET-MAD made 57 relaxations, from unlike sites and from random leaps. At each charge of the main search another learned potential relaxed 37 starts. DFT relaxed 12 structures: the lowest of those and some sites picked for their strain or bonding, and at other charges its own lowest and some with a bond opened. The perfect crystal was searched likewise, with 4 in DFT.", "known_errors": "This kind of calculation missed its small check against measurements. In Si, r²SCAN binds neutral O 44% and neutral B 90% more strongly than measured, and neutral Au 53% more weakly, though measurements average over sites. A weaker check of sites, mostly against images of nitride alloys, passed with 9 of 10: in eight cases in GaN, AlN and diamond (four from one experiment) r²SCAN puts the solute on the observed side of the core, as its size alone would, and in GaN it picks the dislocation that gathers more Al, but not the one that gathers more Mg. Binding energies in other hosts, and the charge levels, are unchecked. In 15 repeats, a cell with 1.8 times the atoms changed r²SCAN's binding by 0.025 eV (3%) on average, and by up to 0.08 eV (20%) for a charged dopant in GaAs. In 5, a longer line changed it by 0.016 eV (1%) on average. In 29 random cases, two searches from different seeds, one twice as wide and neither with exchanges of atoms, gave main values within 0.05 eV in 25. For a vacancy and an interstitial in SiC they differed by 0.6 and 0.7 eV (19 and 66%). In 6 cases the energy at some charge differed by over 0.1 eV, so the other charges and the levels are less sure. On 67 bindings in 14 semiconductors, r²SCAN in VASP differed by 0.024 eV (2%) on average, and at most by 0.18 eV (43%), for Cu in InP. That leaves out five in which VASP ended in another spin state, and those in which it gave no value. In 58 tests of r²SCAN, PBEsol and RPBE on small cells, these settings gave forces within 0.5% of those at 600 eV with the default cores.", "doubts": ["A charged defect's binding here includes the electrostatic potential of a charged line, which depends on the distance to the other core, and in a real crystal on its screening."], "charge": {"at_the_core": 1, "in_the_perfect_crystal": 1}, "binding_energy_eV": {"r²SCAN": 0.39, "HSE06": 0.43, "dielectric-dependent r²SCAN hybrid": 0.43}, "agreement": "All find attraction. They span 0.04 eV, or 10% of their mean size.", "by_charge": {"+1": {"r²SCAN at the core": "3 In at 2.65–2.67 Å, 0.0 μB", "r²SCAN in the perfect crystal": "4 In at 2.73 Å, 0.0 μB", "binding_eV": {"r²SCAN": 0.39, "HSE06": 0.43}}, "0": {"r²SCAN at the core": "leaves electrons in a band", "r²SCAN in the perfect crystal": "leaves electrons in a band"}, "−1": {"r²SCAN at the core": "leaves electrons in a band", "r²SCAN in the perfect crystal": "leaves electrons in a band"}}, "charge_levels": {"about": "Transitions between the charges that count, in eV above the perfect crystal's valence edge, so with no shallow, hydrogen-like ones. HSE06 has only the charges that r²SCAN makes stable, or nearly so, in or near its gap, at the core or in the crystal. The core's are given only within the window in which the clean core stays neutral, as judged by the clean array's bands and by opening or forming a bond to trap two carriers, with like trials of one.", "r²SCAN": {"crystal's_gap": 1.03, "in_the_perfect_crystal": "none found", "window": [0.53, 0.89], "at_the_core": "none found", "binding_eV_with_the_Fermi_level_at_the_window's_ends": [0.39, 0.39]}, "HSE06": {"crystal's_gap": 1.36, "in_the_perfect_crystal": "none found", "window": [0.81, 1.2], "at_the_core": "none found", "binding_eV_with_the_Fermi_level_at_the_window's_ends": [0.43, 0.43]}}, "by_place": {"about": "r²SCAN's binding at each unlike place that it relaxed, with the charge +1 there and in the perfect crystal.", "columns": ["x from the core's middle (Å)", "y", "the clean site's volume (% over the crystal's)", "nearest atoms", "binding (eV)"], "rows": [[-4.4, 0.1, 0.0, "3 In at 2.65–2.67 Å", 0.39], [4.5, 0.0, -1.2, "3 In at 2.64–2.70 Å", 0.39], [2.7, 3.5, 5.6, "4 In at 2.74–2.85 Å", 0.17], [1.0, 0.0, 1.0, "1 P + 2 In at 2.31–2.70 Å", 0.16], [-1.2, 3.6, 6.7, "4 In at 2.74–2.94 Å", 0.12], [11.0, 10.5, -0.1, "4 In at 2.73–2.74 Å", -0.02, "between the dislocations"], [-1.0, 0.0, -9.4, "1 P + 3 In at 2.36–2.79 Å", -0.3]]}, "structures_in_r²SCAN": {"about": "Of the main states. Atoms are given in Å from the guest, with z along the line, and at the core y normal to {111}. The crystal's nearest neighbours are 2.56 Å apart. A Löwdin charge depends on its basis, and suits only a comparison of the two places.", "clean_core": {"period_ang": 4.18, "in_8.35_ang_of_line": {"rings_of_3_4_5_or_7_atoms": {"5": 2, "7": 6}, "atoms_without_their_four_usual_neighbours": {"P bonded to 2 In and 1 P": 2, "P bonded to 3 In and 1 P": 2}}, "shortest_and_longest_bonds_ang": {"In–P": [2.49, 2.72], "P–P": [2.21, 2.21]}, "least_and_greatest_bond_angle_deg": [83, 136]}, "at_the_core": {"ang_from_the_core's_middle": 4.4, "side": "level with its middle", "clean_site's_Voronoi_volume_percent_over_the_crystal's": 0.0, "clean_site's_neighbours": {"In": 4}, "electron's_potential_energy_at_the_clean_site_over_the_far_atoms'_eV": 0.1, "nearest_atoms": "3 In at 2.65–2.67 Å", "ang_off_its_site": 0.11, "host_atoms_that_moved_over_0.3_bonds": 1, "Lowdin_charge_e": -0.24, "moment_added_to_the_cell_muB": 0.0, "charge_correction_eV": 0.05, "atoms": ["Se 0.00 0.00 0.00", "In -1.21 1.01 -2.14", "In -1.17 1.02 2.16", "In -0.80 -2.53 -0.19", "In 3.47 1.12 0.17", "P 0.32 -3.35 1.89", "P 3.34 -0.19 -2.01", "P -0.55 3.51 -2.02", "P 0.28 -3.38 -2.30", "P -0.54 3.52 2.13", "P -0.03 0.08 -4.17", "P -3.62 0.12 2.08", "In 2.72 -2.62 1.80", "P -3.64 0.11 -2.10", "P 0.00 0.09 4.21", "P 3.54 -0.20 2.30", "In 2.68 -2.65 -2.37"]}, "in_the_perfect_crystal": {"nearest_atoms": "4 In at 2.73 Å", "ang_off_its_site": 0.0, "host_atoms_that_moved_over_0.3_bonds": 0, "Lowdin_charge_e": -0.18, "moment_added_to_the_cell_muB": 0.0, "charge_correction_eV": 0.06, "atoms": ["Se 0.00 0.00 0.00", "In -1.29 0.91 2.23", "In -1.29 0.91 -2.23", "In 2.58 0.91 0.00", "In 0.00 -2.73 0.00", "P 0.01 -0.01 -4.19", "P 0.01 -0.01 4.20", "P 1.22 -3.42 -2.11", "P -1.21 3.44 -2.09", "P 3.63 -0.01 -2.11", "P 3.63 -0.01 2.11", "P -3.64 -0.01 2.09", "P -2.44 -3.42 0.00", "P -3.64 -0.01 -2.09", "P 2.41 3.44 0.00", "P 1.22 -3.42 2.11", "P -1.21 3.44 2.09"]}}, "run_times": ["r²SCAN relaxation of the host alone in the dipole's cell, with a search for lower electronic states, in our DFT code (576 atoms): 53 s on one H200.", "a search of a defect's sites and shapes, with the learned potential PET-MAD, 2 runs (576 atoms): 215 to 279 s each on 16 vCPUs (AMD EPYC).", "r²SCAN relaxation of the defect in the dipole's cell, with a search for lower electronic states, in our DFT code, 12 runs (576 atoms): 54 to 140 s each on one H100.", "relaxations with a learned potential, and not DFT, 6 runs (576 atoms): 3 to 4 s each on one shared H100.", "r²SCAN relaxation of the host after the guest has left, in the dipole's cell, with a search for lower electronic states, in our DFT code, 2 runs (576 atoms): 62 to 72 s each on one H100.", "HSE06 single point of the defect in the dipole's cell, with a search for lower electronic states, in our DFT code, 2 runs (576 atoms): 137 to 140 s each on one H100.", "HSE06 single point of the host alone in the dipole's cell, with a search for lower electronic states, in our DFT code (576 atoms): 116 s on one H100.", "r²SCAN relaxation of carriers that the clean core traps, in the dipole's cell, with a search for lower electronic states, in our DFT code (576 atoms): 379 s on one H200.", "HSE06 single point of carriers that the clean core traps, in the dipole's cell, with a search for lower electronic states, in our DFT code (576 atoms): 240 s on one H200.", "r²SCAN relaxation of carriers that the clean core traps, in the dipole's cell, with a search for lower electronic states, in our DFT code, 7 runs (576 atoms): 55 to 415 s each on one H100.", "HSE06 single point of carriers that the clean core traps, in the dipole's cell, with a search for lower electronic states, in our DFT code, 2 runs (576 atoms): 127 to 142 s each on one H100.", "dielectric-dependent r²SCAN hybrid single point of the defect in the dipole's cell, with a search for lower electronic states, in our DFT code (576 atoms): 174 s on one H100.", "dielectric-dependent r²SCAN hybrid single point of the host alone in the dipole's cell, with a search for lower electronic states, in our DFT code (576 atoms): 153 s on one H100.", "r²SCAN relaxation of the host alone in the perfect supercell, with a search for lower electronic states, in our DFT code (576 atoms): 46 s on one H100.", "r²SCAN relaxation of the defect in the perfect supercell, with a search for lower electronic states, in our DFT code, 4 runs (576 atoms): 55 to 66 s each on one H100.", "HSE06 single point of the defect in the perfect supercell, with a search for lower electronic states, in our DFT code (576 atoms): 143 s on one H100.", "HSE06 single point of the host alone in the perfect supercell, with a search for lower electronic states, in our DFT code (576 atoms): 111 s on one H200.", "dielectric-dependent r²SCAN hybrid single point of the defect in the perfect supercell, with a search for lower electronic states, in our DFT code (576 atoms): 184 s on one H100.", "dielectric-dependent r²SCAN hybrid single point of the host alone in the perfect supercell, with a search for lower electronic states, in our DFT code (576 atoms): 148 s on one H200."]}